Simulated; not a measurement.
{"formula": "VMnRuAl", "space_group": "P4mm", "property": "Mössbauer parameters", "of": {"nucleus": "99Ru"}, "method": {"name": "r²SCAN", "program": "dft", "known_error": "In our tests its isomer shifts missed 11 measured ones by 0.06 mm/s on average, of a range of 1.9."}, "notes": ["The parameters are for atoms at rest. Velocities are for the γ ray of 89.4 keV. The coupling is eQVzz, for the excited level's tabulated quadrupole moment Q of +231 mb (Stone, IAEA, INDC(NDS)-0833, 2021).", "The hyperfine field rests on the calculated magnetic order, leaves out its orbital and dipolar parts, which can be as large, and isn't given as a value. In our tests on two oxides, with parallel spins, it was 0.9 and 2.9 times the measured one.", "The isomer shift is against Ru metal, from the density at the nucleus by a straight line that is fitted to the measured shifts of 11 sites. Four of those are complex ions, which we calculated in salts of our own choice. We haven't compared this nucleus's calculated couplings with measured ones.", "The gradients are those of the magnetic state, whose order, uneven filling of the orbitals or slight distortion can give a site a gradient or an asymmetry that the structure's symmetry forbids.", "The remaining notes are on the crystal's structure and ground state.", "r²SCAN can give a metal moments that are too large, or that the real one lacks, and can choose the wrong order."], "values": {"sites": {"Ru": {"isomer_shift_mm_per_s": -0.19, "quadrupole_coupling_mm_per_s": -0.3, "Vzz_1e21_V_per_m2": -3.93, "asymmetry": 0, "Vzz_axis": "along c (towards a neighbouring Mn)", "contact_hyperfine_field_T": null}}}, "structure": {"cell": {"a": 3.071, "c": 5.747}, "sites": [["V", "1a", 0, 0, 0], ["Mn", "1b", 0.5, 0.5, 0.2348], ["Ru", "1b", 0.5, 0.5, 0.7387], ["Al", "1a", 0, 0, 0.5006]], "relaxed_in": "r²SCAN", "starting_structure": "a calculated one from the Alexandria database"}, "ground_state": {"method": "r²SCAN", "program": "dft", "energy_above_hull_meV_per_atom": 112, "magnetic_order": "ferrimagnetic"}, "notes_on_the_results": {"notes": ["At Ru the calculation gives a contact hyperfine field of +0.2 T, counted as positive along the crystal's net spin moment.", "By Löwdin's projections, Ru's d orbitals hold 7.52 electrons, and dxy + dx²−y² − (dxz + dyz)/2 − dz² is −0.09, with z along the axis of Vzz. These counts move charge from anions to cations, so they compare only between sites with like neighbours, and to about 0.03 electron. A positive imbalance makes Vzz more positive, but uneven p orbitals, which aren't counted, often outweigh it."]}, "run_times": {"this_property": ["r²SCAN single point with electric field gradients, 2 runs (4 atoms, spin-polarised): 74 s (7,200 k-points) and 3.0 min (18,144 k-points) on 16 vCPUs (Intel Xeon).", "r²SCAN single point (4 atoms, 3,600 k-points, spin-polarised): 3.1 min on 4 vCPUs (Intel Xeon).", "Together these used 81 vCPU-minutes."]}}